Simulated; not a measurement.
{"formula": "Al4B6O15", "space_group": "R3", "property": "electronic permittivity and Born charges", "method": {"name": "HSE06 perturbation theory, with the ions held, on the structure from r²SCAN", "program": "dft", "known_error": "In our tests of HSE06 on 19 crystals without moments, the electronic permittivity was typically 2% from the measured one, and at worst 35% too low."}, "notes": ["The indices and the reflectance, at normal incidence, hold well below the gap and above the vibrations, and the polarisability is by Clausius and Mossotti's relation. A single permittivity is a mean over directions, and the single index and the reflectance follow from the mean electronic permittivity. The principal indices are listed lowest first, and the birefringence is their spread.", "Tensors have x along a and y in the plane of a and b, and a Born tensor is that of the atom at its site's listed position, with a row for each direction of the field. An element's sites are numbered in the structure's order.", "The structure's stability wasn't tested in HSE06.", "The remaining notes are on the crystal's structure and ground state.", "The gap in r²SCAN is typically 20 to 30% too narrow, by our tests."], "structure": {"cell": {"a": 11.439, "c": 6.48}, "sites": [["Al", "3a", 0, 0, 0], ["Al", "9b", 0.0242, 0.7674, 0.0578], ["B", "9b", 0.185, 0.0421, 0.3135], ["B", "9b", 0.1968, 0.1355, 0.6579], ["O", "9b", 0.0578, 0.155, 0.1804], ["O", "9b", 0.0702, 0.6844, 0.2594], ["O", "9b", 0.1549, 0.1176, 0.8593], ["O", "9b", 0.1622, 0.0274, 0.5254], ["O", "9b", 0.1748, 0.798, 0.8999]], "relaxed_in": "r²SCAN", "starting_structure": "a calculated one from the Materials Project"}, "values": {"electronic_permittivity": 2.55, "refractive_index": 1.6, "principal_refractive_indices": [1.576, 1.576, 1.636], "birefringence": 0.061, "reflectance_below_the_gap": 0.053, "electronic_polarisability_Å3_per_formula_unit": 19.9, "electronic_permittivity_tensor": [[2.48, 0, 0], [0, 2.48, 0], [0, 0, 2.68]], "born_charges_e": [{"site": "Al1", "mean": 3.01, "tensor": [[2.88, -0.16, 0], [0.16, 2.88, 0], [0, 0, 3.27]]}, {"site": "Al2", "mean": 3.04, "tensor": [[2.93, -0.26, -0.15], [-0.41, 3.08, 0.33], [0, -0.02, 3.11]]}, {"site": "B1", "mean": 2.24, "tensor": [[1.36, 0.56, 0.03], [0.69, 2.58, 0.4], [0.02, 0.16, 2.78]]}, {"site": "B2", "mean": 2.26, "tensor": [[1.29, 0.35, -0.52], [0.24, 2.58, 0.02], [-0.49, 0.34, 2.92]]}, {"site": "O1", "mean": -1.81, "tensor": [[-2.15, -0.17, 0.71], [-0.41, -1.49, 0.15], [0.64, -0.03, -1.79]]}, {"site": "O2", "mean": -1.71, "tensor": [[-2.35, -0.42, -0.26], [-0.19, -1.21, 0.12], [-0.19, 0.22, -1.59]]}, {"site": "O3", "mean": -1.76, "tensor": [[-1.18, -0.29, 0.45], [-0.34, -1.56, 0.16], [0.46, 0, -2.55]]}, {"site": "O4", "mean": -1.56, "tensor": [[-0.76, -0.05, 0.21], [-0.08, -1.51, -0.45], [0.25, -0.47, -2.41]]}, {"site": "O5", "mean": -1.7, "tensor": [[-2.34, -0.18, -0.18], [-0.06, -1.2, -0.2], [-0.15, -0.25, -1.56]]}]}, "ground_state": {"method": "r²SCAN", "program": "dft", "energy_above_hull_meV_per_atom": 0, "magnetic_order": "none"}, "run_times": {"this_property": ["HSE06 single point (25 atoms, 3×3×3 k-mesh): 24 s on 16 vCPUs (AMD EPYC).", "HSE06 DFPT permittivity and Born charges with their ground state (25 atoms, 3×3×3 k-mesh): 3.0 min on 16 vCPUs (AMD EPYC).", "Together these used 55 vCPU-minutes."]}}